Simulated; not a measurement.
{"formula": "C13H16ClN5O3PtS", "space_group": "P-1", "property": "electric field gradients and quadrupole couplings", "method": {"name": "r²SCAN+rVV10", "program": "dft", "known_error": "In our tests on 74 crystals, 83 quadrupole couplings of various elements lay typically 10% from the measured ones, and within 25% four times in five, though small ones can be far off."}, "notes": ["The gradients are for atoms at rest. Vzz is the tensor's principal value of largest size. A coupling is the size of eQVzz/h, for the isotope's tabulated quadrupole moment Q (Stone, IAEA, INDC(NDS)-0833, 2021). A site's number counts its element's sites in the structure's order.", "Spin–orbit coupling is left out, which can move the gradients at and beside Pt. In our tests it moved some heavy elements' by next to nothing, and Bi's in Bi₂Se₃ by over half.", "Our tests had no ²H, and no ¹⁴N in a molecule. Where water or a CH₃, NH₃ or NH₄ group turns, a measured coupling is an average, and can be far smaller.", "The remaining notes are on the crystal's structure and ground state.", "In a crystal of molecules, the gap in r²SCAN+rVV10 was typically 35 to 45% narrower than by G₀W₀ in our tests.", "With spin–orbit coupling a gap in r²SCAN+rVV10 is usually too narrow, so it needn't be nearer the real one than the gap without."], "caution": "Some of these results are doubtful; see the notes after them.", "values": {"sites": {"Pt": {"Vzz_1e21_V_per_m2": null}, "C1": {"Vzz_1e21_V_per_m2": 2.59, "asymmetry": 0.64}, "C2": {"Vzz_1e21_V_per_m2": 1.13, "asymmetry": 0.33}, "C3": {"Vzz_1e21_V_per_m2": -2.11, "asymmetry": 0.33}, "C4": {"Vzz_1e21_V_per_m2": -2.89, "asymmetry": 0.45}, "C5": {"Vzz_1e21_V_per_m2": 2.95, "asymmetry": 0.16}, "C6": {"Vzz_1e21_V_per_m2": 3.15, "asymmetry": 0.27}, "C7": {"Vzz_1e21_V_per_m2": 2.18, "asymmetry": 0.73}, "C8": {"Vzz_1e21_V_per_m2": -2.4, "asymmetry": 0.56}, "C9": {"Vzz_1e21_V_per_m2": 3.28, "asymmetry": 0.21}, "C10": {"Vzz_1e21_V_per_m2": 2.9, "asymmetry": 0.16}, "C11": {"Vzz_1e21_V_per_m2": 2.97, "asymmetry": 0.13}, "C12": {"Vzz_1e21_V_per_m2": 2.95, "asymmetry": 0.15}, "C13": {"Vzz_1e21_V_per_m2": 2.75, "asymmetry": 0.23}, "O1": {"Vzz_1e21_V_per_m2": 21.1, "asymmetry": 0.93, "isotope": "17O", "quadrupole_coupling_size_MHz": 13.1, "highest_NQR_line_MHz": 3.5}, "O2": {"Vzz_1e21_V_per_m2": 21.7, "asymmetry": 0.77, "isotope": "17O", "quadrupole_coupling_size_MHz": 13.4, "highest_NQR_line_MHz": 3.69}, "O3": {"Vzz_1e21_V_per_m2": 21.5, "asymmetry": 0.79, "isotope": "17O", "quadrupole_coupling_size_MHz": 13.3, "highest_NQR_line_MHz": 3.64}, "N1": {"Vzz_1e21_V_per_m2": 4.36, "asymmetry": 0.31, "isotope": "14N", "quadrupole_coupling_size_MHz": 2.15, "highest_NQR_line_MHz": 1.79}, "N2": {"Vzz_1e21_V_per_m2": -4.32, "asymmetry": 0.06, "isotope": "14N", "quadrupole_coupling_size_MHz": 2.13, "highest_NQR_line_MHz": 1.63}, "N3": {"Vzz_1e21_V_per_m2": 3.21, "asymmetry": 0.9, "isotope": "14N", "quadrupole_coupling_size_MHz": 1.59, "highest_NQR_line_MHz": 1.55}, "N4": {"Vzz_1e21_V_per_m2": 0.174, "asymmetry": 0.56, "isotope": "14N", "quadrupole_coupling_size_MHz": 0.086, "highest_NQR_line_MHz": 0.076}, "N5": {"Vzz_1e21_V_per_m2": -2.8, "asymmetry": 0.99, "isotope": "14N", "quadrupole_coupling_size_MHz": 1.38, "highest_NQR_line_MHz": 1.38}, "H1": {"Vzz_1e21_V_per_m2": 2.67, "asymmetry": 0.07, "isotope": "2H", "quadrupole_coupling_size_MHz": 0.185, "highest_NQR_line_MHz": 0.142}, "H2": {"Vzz_1e21_V_per_m2": 3.26, "asymmetry": 0.05, "isotope": "2H", "quadrupole_coupling_size_MHz": 0.226, "highest_NQR_line_MHz": 0.172}, "H3": {"Vzz_1e21_V_per_m2": 3.0, "asymmetry": 0.1, "isotope": "2H", "quadrupole_coupling_size_MHz": 0.207, "highest_NQR_line_MHz": 0.161}, "H4": {"Vzz_1e21_V_per_m2": 2.87, "asymmetry": 0.07, "isotope": "2H", "quadrupole_coupling_size_MHz": 0.198, "highest_NQR_line_MHz": 0.152}, "H5": {"Vzz_1e21_V_per_m2": 2.63, "asymmetry": 0.08, "isotope": "2H", "quadrupole_coupling_size_MHz": 0.182, "highest_NQR_line_MHz": 0.14}, "H6": {"Vzz_1e21_V_per_m2": 2.86, "asymmetry": 0.06, "isotope": "2H", "quadrupole_coupling_size_MHz": 0.198, "highest_NQR_line_MHz": 0.151}, "H7": {"Vzz_1e21_V_per_m2": 2.68, "asymmetry": 0.05, "isotope": "2H", "quadrupole_coupling_size_MHz": 0.185, "highest_NQR_line_MHz": 0.141}, "H8": {"Vzz_1e21_V_per_m2": 2.81, "asymmetry": 0.06, "isotope": "2H", "quadrupole_coupling_size_MHz": 0.194, "highest_NQR_line_MHz": 0.149}, "H9": {"Vzz_1e21_V_per_m2": 2.72, "asymmetry": 0.04, "isotope": "2H", "quadrupole_coupling_size_MHz": 0.188, "highest_NQR_line_MHz": 0.143}, "H10": {"Vzz_1e21_V_per_m2": 3.0, "asymmetry": 0.04, "isotope": "2H", "quadrupole_coupling_size_MHz": 0.207, "highest_NQR_line_MHz": 0.158}, "H11": {"Vzz_1e21_V_per_m2": 2.66, "asymmetry": 0.05, "isotope": "2H", "quadrupole_coupling_size_MHz": 0.184, "highest_NQR_line_MHz": 0.14}, "H12": {"Vzz_1e21_V_per_m2": 3.16, "asymmetry": 0.06, "isotope": "2H", "quadrupole_coupling_size_MHz": 0.219, "highest_NQR_line_MHz": 0.167}, "H13": {"Vzz_1e21_V_per_m2": 2.88, "asymmetry": 0.06, "isotope": "2H", "quadrupole_coupling_size_MHz": 0.199, "highest_NQR_line_MHz": 0.152}, "H14": {"Vzz_1e21_V_per_m2": 2.97, "asymmetry": 0.08, "isotope": "2H", "quadrupole_coupling_size_MHz": 0.205, "highest_NQR_line_MHz": 0.158}, "H15": {"Vzz_1e21_V_per_m2": 2.68, "asymmetry": 0.05, "isotope": "2H", "quadrupole_coupling_size_MHz": 0.185, "highest_NQR_line_MHz": 0.141}, "H16": {"Vzz_1e21_V_per_m2": 2.87, "asymmetry": 0.07, "isotope": "2H", "quadrupole_coupling_size_MHz": 0.198, "highest_NQR_line_MHz": 0.152}, "S": {"Vzz_1e21_V_per_m2": 19.4, "asymmetry": 0.88, "isotope": "33S", "quadrupole_coupling_size_MHz": 32.5, "highest_NQR_line_MHz": 18.2}, "Cl": {"Vzz_1e21_V_per_m2": 18.0, "asymmetry": 0.29, "Vzz_axis": "towards a neighbouring Pt", "isotope": "35Cl", "quadrupole_coupling_size_MHz": 35.6, "highest_NQR_line_MHz": 18.0}}}, "structure": {"cell": {"a": 6.74, "b": 9.694, "c": 12.584, "alpha": 92.15, "beta": 91.97, "gamma": 92.23}, "sites": [["Pt", "2i", 0.0417, 0.2932, 0.1141], ["C", "2i", 0.0864, 0.251, 0.447], ["C", "2i", 0.115, 0.8191, 0.6886], ["C", "2i", 0.1433, 0.3138, 0.3562], ["C", "2i", 0.2051, 0.9261, 0.5361], ["C", "2i", 0.2825, 0.5323, 0.2872], ["C", "2i", 0.2853, 0.2566, 0.9302], ["C", "2i", 0.3095, 0.4123, 0.3436], ["C", "2i", 0.3394, 0.9837, 0.6083], ["C", "2i", 0.343, 0.1482, 0.0069], ["C", "2i", 0.3456, 0.5174, 0.6221], ["C", "2i", 0.3726, 0.3992, 0.6794], ["C", "2i", 0.4408, 0.6259, 0.2763], ["C", "2i", 0.4965, 0.3887, 0.3894], ["O", "2i", 0.0367, 0.8272, 0.2807], ["O", "2i", 0.1907, 0.894, 0.141], ["O", "2i", 0.2474, 1.0032, 0.2929], ["N", "2i", 0.0144, 0.2699, 0.2717], ["N", "2i", 0.0778, 0.8324, 0.5825], ["N", "2i", 0.084, 0.3035, 0.9555], ["N", "2i", 0.1565, 0.9073, 0.2387], ["N", "2i", 0.3091, 0.2034, 0.1164], ["H", "2i", -0.0234, 0.2406, 0.9156], ["H", "2i", 0.0713, 0.4019, 0.9302], ["H", "2i", 0.1445, 0.2601, 0.5277], ["H", "2i", 0.1367, 0.5528, 0.2537], ["H", "2i", 0.1897, 0.945, 0.4519], ["H", "2i", 0.2006, 0.5369, 0.5868], ["H", "2i", 0.2499, 0.0539, 0.9944], ["H", "2i", 0.2478, 0.328, 0.6911], ["H", "2i", 0.2836, 0.2154, 0.8483], ["H", "2i", 0.3097, 0.1257, 0.1696], ["H", "2i", 0.3887, 0.346, 0.9383], ["H", "2i", 0.422, 0.2733, 0.1392], ["H", "2i", 0.4181, 0.7176, 0.2314], ["H", "2i", 0.4569, 0.0589, 0.5949], ["H", "2i", 0.499, 0.1242, -0.0011], ["H", "2i", 0.4832, 0.704, 0.5664], ["S", "2i", 0.3127, 0.9227, 0.7355], ["Cl", "2i", 0.2677, 0.6135, 0.9051]], "relaxed_in": "r²SCAN+rVV10", "starting_structure": "a measured one from the Crystallography Open Database"}, "ground_state": {"method": "r²SCAN+rVV10", "program": "dft", "energy_above_hull_meV_per_atom": 323, "magnetic_order": "none"}, "notes_on_the_results": {"notes": ["In 10²¹ V/m², Vzz comes out as +15.9 (asymmetry 0.91) at Pt. That isn't given as a value, since it's what is left of large parts that cancel, on which our codes have disagreed.", "By Löwdin's projections, Cl's p orbital along the axis of Vzz holds 1.64 electrons, and the two across it 1.95 each on average. These counts move charge from anions to cations, so they compare only between sites with like neighbours, and to about 0.03 electron. In our tests such counts followed large changes of a gradient, but not always those of about 10%.", "Where the asymmetry is near 1, Vzz's sign and axis say little.", "The remaining notes are on the crystal's structure and ground state.", "Its volume ends 6% smaller than in the measured structure from which it began. The calculation leaves out thermal and zero-point expansion.", "The ground state's band edges weren't searched for again with spin–orbit coupling, so its gap with that may be too wide."]}, "run_times": {"this_property": ["r²SCAN+rVV10 single point with electric field gradients (80 atoms, 48 k-points): 50 s on 16 vCPUs (Intel Xeon).", "r²SCAN+rVV10 single point (80 atoms, 48 k-points): 2.8 min on 16 vCPUs (Intel Xeon).", "Together these used 59 vCPU-minutes."]}}